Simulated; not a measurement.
{"formula": "NiSnTe", "space_group": "Pmn2_1", "property": "surface energy and work function", "of": {"face": "(0 1 1)", "terminations": ["Sn, with Te at 0.65 Å beneath it as cut", "Sn, with 2 Ni at 0.53 Å beneath it as cut"]}, "method": {"name": "r²SCAN on a slab", "program": "dft", "known_error": "In our r²SCAN tests, work functions were 0.2 eV too low on average and up to 0.7 (37 faces of 16 crystals), and five elements' mean surface energies within 21% of measurement; compounds' are untested."}, "notes": ["The slab has no spin, so any moment that Ni would take up at the face is left out.", "The surface stress is rough: in our test on one face of a metal, it went from 0.8 to 1.9 N/m with the mesh and the thickness.", "The cut breaks 6.3 Ni–Sn (2.61 Å), 3.1 Ni–Te (2.55 Å) and 3.1 Sn–Te (2.93 Å) bonds per nm², for the two new faces together.", "The slab's two sides differ, so its energy and stress are their means, and any pair of numbers is in the order of the terminations.", "The slab is bare and stoichiometric. A learned potential (PET-OMat) chose its cut and starting positions, from which r²SCAN relaxed it, with its middle held. A reconstruction may have been missed, and no other thickness was tried.", "The values leave out spin–orbit coupling."], "values": {"mean_surface_energy_J_per_m2": 0.8, "work_function_eV": [4.83, 4.51], "mean_tensile_surface_stress_averaged_over_directions_N_per_m": 0.6, "outer_atoms_move_out_from_slab_middle_A": [{"Sn": -0.13}, {"Sn": -0.21}]}, "structure": {"cell": {"a": 3.848, "b": 6.331, "c": 5.32}, "sites": [["Ni", "2a", 0, 0.2426, 0], ["Sn", "2a", 0, 0.6034, 0.223], ["Te", "2a", 0, 0.8836, 0.7839]], "relaxed_in": "r²SCAN", "starting_structure": "a calculated one from the Alexandria database", "slab": {"atoms": 24, "thickness_A": 16.3, "surface_cell": {"a": 3.85, "b": 8.27, "gamma": 90.0}}}, "ground_state": {"method": "r²SCAN", "program": "dft", "energy_above_hull_meV_per_atom": 19, "magnetic_order": "none"}, "notes_on_the_results": {"notes": ["Another cut of this face gives 0.7 J/m², as the mean of its two sides.", "The remaining notes are on the crystal's structure and ground state.", "Another structure of this formula, one built by analogy in space group Pbca, lies 14 meV per atom below the crystal."]}, "run_times": {"this_property": ["The learned potential PET-OMat, first guess at the structure, which DFT may not use (6 atoms): 7 s on 4 vCPUs (AMD EPYC).", "The learned potential PET-OMat, screening and relaxations of candidate slabs, 3 runs (at most 112 atoms): from 35 s (1 face) to 3.4 min (14 faces) on 16 vCPUs, summing to 4.7 min.", "r²SCAN relaxation in a fixed cell, 5 runs (cell with vacuum): from 22 s (12 atoms, 70 k-points, 4 steps) to 2.9 min (48 atoms, 25 k-points, 7 steps) on 16 vCPUs (Intel Xeon), summing to 8.3 min.", "r²SCAN single point, 10 runs: from 14 s (6 atoms, 1,815 k-points) to 2.7 min (48 atoms, 56 k-points, cell with vacuum) on 16 vCPUs (Intel Xeon), summing to 10 min.", "Together these used 6.3 vCPU-hours.", "These runs were for 5 cuts of its faces together."]}}